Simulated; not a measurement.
{"what": "Modifying a surface, as before an etch: OH replaced by Cl, on a rearranged form of hydroxylated α-Al₂O₃(1-102), with terminal OH and bridging OH", "coverage": "1 exchange in the cell, which is 0.8 per nm², or 1/5 for each (1×1) cell of the unreconstructed face", "series": "The coverage changes, through 1, 2, 4 and 6 in the cell.", "method": "Plane-wave PAW DFT in our DFT code, with a smooth cutoff centred on 570 eV, a Γ-centred 2×2 mesh, a dipole correction, and Gaussian smearing of 0.02 eV, extrapolated to zero. Slabs and gases were relaxed in r²SCAN+rVV10. RPBE, rev-vdW-DF2 and HSE06 are single points on the r²SCAN+rVV10 structures and lattice, and of those only rev-vdW-DF2 has dispersion. The cell keeps the untreated lattice, so a modified layer can be strained. Energies have no zero-point, thermal or spin–orbit terms, and none is a barrier. Each slab's energy had a search for lower electronic states, spin-polarised ones included (a lighter one in HSE06). Each gas is the lowest of a few shapes, in each functional's own lowest spin, which needn't be the measured ground state.", "starting_surface": "Al₆₀H₂₀O₁₀₀, over 121.7 Å². The slab was cut from the bulk crystal, with 3 layers of five planes, of which the lowest is held. Water was split on it, at places that were sought with the learned potential PET-MAD and ranked in r²SCAN+rVV10. Its back has the same ending, which is held too. All that, and any count in its name, describes the surface as it was first made. A further search with nothing added, on learned potentials and then in DFT, found a rearranged form, which is the start here. Its energy against the first, in eV a cell, is -0.35 in r²SCAN+rVV10, +0.01 in RPBE and -0.27 in rev-vdW-DF2. Back bonds broken: none. New ones: none. It has 4 fewer OH and 2 more H₂O. A real surface needn't have this form.", "search": "Basin hopping with short anneals, on the learned potentials PET-MAD-XS and PET-MAD-S (1.6), which have no spin, tried 4,699 structures, with the added atoms on the surface, in its bonds and beneath it. The lowest from a search that began on the surface as it was first made was a start and a candidate too. The lowest structures with other added elements were also tried here, first on a learned potential. The surface's own atoms could move, but none was added or lost beyond the exchange, which fixes only the net composition. A structure didn't count if a molecule had come off (but for a hydride that hydrogen bonds hold), if two like added atoms had bonded, if one lay among the held atoms, or if it stood over 6 Å above the starting top. DFT calculated 18 of them and relaxed 14, with PET-MAD-S choosing the optimiser's steps. The lowest in this cell needn't be the real surface's form, nor one that it can reach.", "known_errors": "This surface's values haven't been checked against measurements. On elemental metals, r²SCAN+rVV10 overbound 14 measured adatoms by a mean 12% of their bonds (0.41 eV), and RPBE erred by 5%. Against nine measured enthalpies of reactions among main-group gases, the bare electronic energies were off by a mean 2% (0.16 eV) in r²SCAN+rVV10, 8% in RPBE, 5% in rev-vdW-DF2 and 2% in HSE06. Against four of tungsten's fluorides, which also lack spin–orbit coupling, r²SCAN+rVV10 overbound by a mean 7% (0.9 eV). Removal energies haven't been checked against measurements, and aren't etch rates. They can jump by several eV between coverages, with how well the hole heals. Of about 1,600 whose remaining atoms another calculation also reached, a fifth were over 10% lower with the rest in its lowest known form. RPBE's removal energies can be far below the others'. In one test each on Si, TiN and HfO₂, relaxing the slabs in RPBE at its own volume raised them by 1, 5 and 19% (up to 0.65 eV), which closed under a fifth of that difference. A second search, twice as hard and from another seed, ended over 0.05 eV a cell above or below the first in 3 of 78 plain overlayers, and in 33 of 76 rebuilt layers. Those 33 differed by a median 3% of the mean reaction energy (0.04 eV), and four by over 10%. On the same structures and one k-point, VASP differed from our DFT code by a mean 0.7% in both 173 reaction energies (0.01 eV) and 100 removal energies (0.03 eV).", "lowest_structure_in_r²SCAN+rVV10": "The added atoms lie on the surface, and break none of its back bonds.", "reaction_energies_eV (negative is downhill)": [{"reaction": "OH(surface) + HCl(g) → Cl(surface) + H₂O(g)", "mean_from_the_starting_surface": {"r²SCAN+rVV10": -0.33, "RPBE": -0.29, "rev-vdW-DF2": -0.29, "HSE06": -0.34}, "methods_on_its_sign": "they agree"}, {"reaction": "OH(surface) + 1/2 Cl₂(g) → Cl(surface) + 1/2 O₂(g) + 1/2 H₂(g)", "mean_from_the_starting_surface": {"r²SCAN+rVV10": 1.2, "RPBE": 1.16, "rev-vdW-DF2": 1.28, "HSE06": 1.3}, "methods_on_its_sign": "they agree"}], "the_modified_layer": {"about": "All in r²SCAN+rVV10, as means over each group. For the surface's own atoms, two numbers are the values before and after the modification. Bonds are judged by distance. A back bond joins two of the starting surface's atoms, other than H and terminal groups, and counts as broken once it's 25% longer or another atom has gone into it. ICOHP (more negative for a stronger covalent bond, and not a bond energy) and the bond order ICOBI come from our DFT code's own, still provisional projection, and compare only between bonds of the same elements. Bader's charges are left out where their basins are in doubt. Löwdin's depend on the projection, and show only trends.", "added_atoms": [{"atoms": "1 Cl, bonded to 1 Al", "height_over_those_Å": 2.1, "Bader_charge_e": -0.82, "Löwdin_charge_e": -0.37, "Cl–Al": {"length_Å": 2.28, "ICOHP_eV": -5.63, "ICOBI": 0.61}}], "lowest_and_highest_added_atom_over_the_starting_top_Å": [-0.25, -0.25], "mean_distance_to_the_nearest_like_added_atom_Å": {"Cl": 10.8}, "the_surface's_atoms": [{"atoms": "1 Al, bonded to 1 Cl of the added atoms", "rise_Å": -0.04, "Bader_charge_e": [2.6, 2.58], "change_of_Löwdin_charge_e": -0.1, "back_bonds_an_atom": {"before": 5.0, "kept": 5.0}, "kept_back_bonds": {"to": "O", "length_Å": [1.951, 1.931], "ICOHP_eV": [-4.33, -4.41], "ICOBI": [0.375, 0.388]}}], "broken_back_bonds_in_the_cell": 0}, "levels_eV": {"about": "The edges are the highest filled and lowest empty levels on the mesh, from the vacuum over the top face. The whole slab's are often states of its untreated back, so the upper half's take only levels with a third or more of their weight above about the starting slab's middle, and can jump by 1 eV or more as a level crosses that share. They are a thin slab's, which may be surface states, and aren't the bulk's ionisation energy or electron affinity.", "edges": {"r²SCAN+rVV10": {"before": {"whole_slab": [-6.41, -1.4], "upper_half": [-6.41, -1.4]}, "after": {"whole_slab": [-6.79, -1.73], "upper_half": [-6.79, -1.58]}}, "HSE06": {"before": {"whole_slab": [-7.22, -1.23], "upper_half": [-7.22, -1.23]}, "after": {"whole_slab": [-7.61, -1.56], "upper_half": [-7.61, -1.41]}}}, "rise_of_the_vacuum_level_over_the_held_atoms'_potential": {"r²SCAN+rVV10": 0.4, "RPBE": 0.39, "rev-vdW-DF2": 0.38, "HSE06": 0.41}}, "other_structures": {"others_that_r²SCAN+rVV10_relaxed_to_within_0.01_to_0.2_eV_a_cell": 6, "some_with_other_sites_or_bonds (which needn't be the next lowest)": [{"r²SCAN+rVV10_energy_above_this_one_eV_a_cell": 0.82, "added_atoms": "1 Cl bonded to 1 Al. Broken bonds of the surface's own: 1."}]}, "structure": {"about": "Relaxed in r²SCAN+rVV10, in Cartesian Å, and without its 125 deepest atoms.", "cell": [[10.798, 0.0, 0.0], [0.674, 11.272, 0.0], [0.0, 0.0, 33.0]], "added": ["Cl 5.64 2.39 15.04"], "others": ["H 10.67 11.07 15.29", "H 6.20 4.63 15.15", "H 7.58 6.44 14.78", "H 10.43 1.89 14.76", "O 10.02 0.40 14.55", "O 6.52 5.30 14.54", "O 10.70 2.84 14.49", "O 8.20 7.18 14.48", "H 0.85 2.68 14.19", "H 7.52 7.86 14.15", "H 4.31 3.67 13.94", "H 8.60 1.35 13.90", "H 8.06 4.60 13.89", "O 8.31 2.04 13.26", "O 4.08 4.34 13.25", "O 8.80 4.68 13.22", "O 2.17 2.50 13.15", "O 2.41 11.11 13.12", "O 6.62 8.81 13.12", "O 11.24 9.21 13.12", "O 4.63 7.00 13.12", "O 10.78 6.56 13.10", "O 6.38 0.18 13.09", "Al 11.41 11.04 13.00", "Al 5.66 5.55 12.97", "Al 6.44 1.99 12.94", "Al 9.02 6.65 12.86", "Al 9.84 3.18 12.84", "Al 3.07 0.98 12.71", "Al 1.33 7.75 12.70", "Al 4.86 8.77 12.70", "Al 7.95 10.01 12.64", "Al 2.34 4.27 12.63", "O 6.38 3.76 12.21", "O 2.22 6.04 12.20", "O 4.64 10.56 12.20", "O 2.96 8.55 12.20", "O 4.66 1.81 12.17", "O 9.54 10.82 12.15", "O 0.53 4.06 12.14", "O 10.54 1.53 12.14", "O 7.17 6.29 12.12", "O 8.83 8.35 12.12", "Al 3.73 6.86 11.45", "Al 2.77 10.26 11.45", "Al 10.35 9.20 11.43", "Al 5.45 0.14 11.42", "Al 0.36 5.78 11.41", "Al 7.85 4.64 11.40", "Al 1.22 2.33 11.38", "Al 7.03 7.98 11.38", "Al 8.76 1.22 11.38", "Al 4.66 3.50 11.37"]}, "run_times": ["r²SCAN+rVV10 relaxation of the starting surface in our DFT code, with other functionals' single points, 2 runs (180 atoms): 586 to 1,087 s each on 16 vCPUs (AMD EPYC, AMD EPYC 9755).", "r²SCAN+rVV10 relaxations of a gas in our DFT code, with other functionals' single points, 5 runs (2 to 3 atoms): 29 to 800 s each on 8 vCPUs (AMD EPYC).", "relaxations with the treatment undone, on the learned potential PET-MAD-S (1.6): 540 s on 16 vCPUs (AMD EPYC 9755).", "HSE06 single points in our DFT code, from r²SCAN+rVV10's states, 2 runs (179 to 180 atoms): 42 to 44 s each on one H100.", "basin hopping on the learned potentials PET-MAD-XS and PET-MAD-S (1.6), 2 runs (179 atoms): 2,695 to 3,768 s each on 16 vCPUs (AMD EPYC, Intel Xeon).", "r²SCAN+rVV10 relaxations of a coverage's candidates in our DFT code, with other functionals' single points, 2 runs (179 atoms): 1,006 to 3,970 s each on 16 vCPUs (AMD EPYC 9755).", "relaxations with a learned potential, and not DFT, 3 runs (179 atoms): 1 to 2 s each on one shared H100.", "a look for atoms to remove, on the learned potential PET-MAD-S (1.6): 1 s on 16 vCPUs (AMD EPYC 9755)."]}